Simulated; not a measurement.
{"step": "Rh(C2H4)2(acac)* → Rh(C2H4)(acac)* + C2H4*", "covered_by": "acac*, 3 in the cell, or 1.7 a nm²", "abbreviations": {"acac": "acetylacetonate, C5H7O2"}, "face": "Rh(211)", "about": "Part of a network of reactions for the thermal atomic layer deposition of Rh on itself. The slab was cut from the crystal at rev-vdW-DF2's lattice (a = 3.811 Å), and is 8.4 Å thick, with its lowest 50% of atoms held. It has (111) terraces three atoms wide, between (100) steps. In rev-vdW-DF2's tests of this slab with Cl, CO and an adatom, a finer k-mesh than the energies' moved an energy of adsorption by up to 0.02 eV (1.3%), a wider cell (where the site was the same) by 0.006 eV (0.4%), and more held layers by 0.03 eV (1.7%), where the percentages are of those energies' mean size. The clean slab has no moment in rev-vdW-DF2, but r²SCAN+rVV10 has a magnetic state that is 2 meV an atom lower, which isn't used.", "method": "Plane-wave PAW DFT in our DFT code. rev-vdW-DF2 made the structures and vibrations, from starts that learned potentials proposed, and r²SCAN+rVV10, optB88-vdW and RPBE are single points on those structures. optB88-vdW is close kin to rev-vdW-DF2, so their agreement shows little. RPBE has no dispersion, so it binds large fragments too weakly, to the slab and to each other. A star marks what is adsorbed. Energies are electronic, with no zero-point energy unless they say so. PET-MAD ran with D3 dispersion. The slab is Rh120, with its lowest 60 atoms held, in a cell of 1.78 nm² by 27.5 Å, with a dipole correction. Its k-mesh is 2×2 shifted for structures and 2×2 shifted for energies, which are extrapolated from a Gaussian smearing of 0.2 eV. Each energy had a search for lower electronic states. rev-vdW-DF2's also tested for a magnet, and the other methods have spin only where it found one. In a bond or a structure the slab's atoms are marked (s) and the layer's (l), and z is from the slab's highest atom under the layer alone. Atoms count as bonded within 1.22 times the sum of their covalent radii plus 0.1 Å, and hollows of different stacking aren't told apart. Wavenumbers are with the slab held still, so by the reduced mass the stretch of a bond to one of its atoms is too low, by up to about half where that atom is much the lighter. The layer is held still too, so the stretch of a heavy atom's bond to one of its light atoms can be several times too low. The layer's copies are spectators, and whatever the equation names is added to them. Every structure has that same count, which stay whole on the slab but are arranged anew, and its energy is taken against the layer alone, as its own search arranged it, which needn't be the lowest way. What is added can squeeze the spectators into the rest of a small cell, which can cost more than on a wide face at this coverage. Only a metal atom that is added, bare or in a complex, may bond to spectators, and not if one of its ligands is their like. Any other bond to one counts as another species, and so as another step. Whether such a layer would form, or last at a process's temperature, isn't tested here. Each reactant and product is at its lowest found, in a cell of its own with the whole layer. But Rh(C2H4)2(acac)* was sought by landing the free molecule, so a lower form may lie behind a barrier. A path may pass through such a form, and the values still count from the given one.", "the_layer_alone_in_rev-vdW-DF2": {"copies_by_their_bonds": {"C to 1 Rh (×2); O to 1 Rh (×2)": 2, "C to 1 Rh (×3); O to 1 Rh (×2)": 1}}, "search": "The learned potential PET-MAD began 32 scans, tried tops in 96 further arrangements of the spectators, and refined the lowest. DFT tried 3 of its lowest paths, and a lower one may exist. Moves between sites, of the spectators too, are taken to be faster than the step.", "known_errors": ["Against 15 barriers of small molecules on Ru, Rh, Ir and NiAl, derived from measurements (three are those of functionals that match molecular beams, one of them RPBE), the mean absolute error was 0.41 eV (46% of the mean size) in rev-vdW-DF2, 0.50 (55%) in r²SCAN+rVV10, 0.35 (39%) in optB88-vdW and 0.16 (18%) in RPBE. On average rev-vdW-DF2 put the 7 from the gas 0.56 eV (77%) too low, the 5 splittings on the surface 0.29 eV (31%) too low and the 3 recombinations 0.28 eV (22%) too high. In rev-vdW-DF2, 29 differences between them of over 0.2 eV (0.87 on average) were 58% off, and 86% had the right sign. So rev-vdW-DF2 missed our pass mark (0.2 eV and 25%, with differences under 50% off and 85% right in sign). RPBE met it. Trends between faces are barely tested. No measured case had a halogen, a precursor or a large ligand, or was on Mo or a silicide.", "In all 26 whole reactions that were checked against tabulated enthalpies (of metal halides, carbonyls and RuO₄), all four methods put the way from the gaseous precursor to the film too far uphill, by a mean 1.6 to 1.9 eV a molecule (47% to 57% of the mean size). Their spread doesn't show this error, and how it's shared among the steps is unknown.", "That check is of clean faces. Among spectators only two values were checked, water's binding among O on Ru and CO's barrier to burning among O on Rh (with 0.44 of a layer, against the measured 0.5), and the mean absolute error was 0.18 eV (20% of the mean size) in rev-vdW-DF2, 0.33 (37%) in r²SCAN+rVV10, 0.18 (21%) in optB88-vdW and 0.27 (30%) in RPBE. These are too few for a pass.", "A lower arrangement may exist. A fragment that is no step's reactant has seldom had such a start.", "Of 161 random states and tops on covered faces, a search twice as long from another seed found one lower by over 0.1 eV for 29 (18%), by 1.12 eV at most, and only a higher one for 25. It found one for 1 of the 2 that had none.", "In 14 random cases with no spin in the narrower cells, VASP's r²SCAN+rVV10 gave the saddles' heights over their two ends within 0.008 eV of this program's on average (1.0% of their mean size), and 0.04 eV at worst."], "outcome": "The top is a saddle that was converged on DFT's forces, with a negative curvature along its mode. DFT relaxations from its two sides gave the structures before and after it. Those could stop at 0.05 eV/Å, so either may be a shelf and no true minimum. It's the highest point of a path of several stages, not all of which DFT followed. The saddle's mode hardly changes the reacting Rh–C distance, so it's mainly another motion, such as a turn, a slide or an approach to the slab. An earlier saddle, 0.32 eV lower in rev-vdW-DF2, changes how the reactants are bound, and this top is from a further search that began beyond it.", "top_above_the_reactants_eV": {"covered": {"rev-vdW-DF2": 0.74, "r²SCAN+rVV10": 0.83, "optB88-vdW": 0.88, "RPBE": 1.44, "range": "0.70 eV, 72% of their mean size (0.14 eV without RPBE)"}, "clean": {"r²SCAN+rVV10": 0.37, "optB88-vdW": 0.3, "RPBE": 0.38}}, "top_above_the_free_molecule_eV": {"covered": {"rev-vdW-DF2": -0.63, "r²SCAN+rVV10": -1.18, "optB88-vdW": -0.73, "RPBE": 3.27, "range": "4.45 eV, 306% of their mean size (0.55 eV without RPBE)", "signs": "differ, but only by RPBE's"}, "clean": {"r²SCAN+rVV10": -3.01, "optB88-vdW": -2.46, "RPBE": 0.35}}, "rise_of_the_top_from_the_clean_face_eV": {"r²SCAN+rVV10": 1.83, "optB88-vdW": 1.73, "RPBE": 2.92, "signs": "agree"}, "rates": {"about": "By transition-state theory, at kT/h over the highest in free energy of the top and the two sides, with no tunnelling, diffusion or count of equivalent paths. Where two fragments meet, a constant is per site, and is to be multiplied by both coverages. The adsorbate's atoms vibrate harmonically on a rigid slab, with imaginary modes and those under 50 cm⁻¹ raised to that, which understates the entropy of what is loosely bound. They leave out the layer's own vibrations and the entropy of its arrangements. The products apart have no energy here, so no rise to them is counted.", "°C": [200, 300, 400], "forward": {"rev-vdW-DF2_zero_point_change_to_the_top_eV": -0.07, "rev-vdW-DF2_prefactor_over_the_top_at_300_°C_per_s": "4.9e+12", "log10_rate_constant_per_s": {"rev-vdW-DF2": [5.4, 6.7, 7.7], "r²SCAN+rVV10": [4.5, 5.9, 7.0], "optB88-vdW": [4.0, 5.5, 6.6], "RPBE": [-2.0, 0.6, 2.5], "range": [7.4, 6.1, 5.2], "range_without_RPBE": [1.4, 1.2, 1.1]}}, "from_the_gas": {"about": "Of an ideal gas that is trapped at every collision, and then either leaves or takes this step, on 15 sites a nm². It assumes a free way to where the path begins, which may be a ready hole in the layer, so the real chance may be orders of magnitude lower.", "collisions_per_site_and_s_at_10_Pa": [5000.0, 4600.0, 4200.0], "log10_chance_per_collision_if_the_way_in_is_free": {"rev-vdW-DF2": [-0.7, -1.8, -2.6], "r²SCAN+rVV10": [0.0, 0.0, 0.0], "optB88-vdW": [-0.1, -1.0, -1.9], "RPBE": [-42.1, -36.1, -31.8], "range": [42.1, 36.1, 31.8], "range_without_RPBE": [0.7, 1.8, 2.6]}}}, "in_rev-vdW-DF2": {"apart": {"Rh(C2H4)2(acac)*": "Rh to 2 Rh; C to 1 Rh (×3); O to 1 Rh (×2)"}, "along_the_path": {"before": {"eV_against_the_top_on_the_structures_mesh": -0.17, "parting_Rh1–C11_Å": 2.17, "bonded": "Rh to 3 Rh; C to 1 Rh (×3); O to 1 Rh"}, "top": {"eV_against_the_top_on_the_structures_mesh": 0.0, "parting_Rh1–C11_Å": 2.91, "bonded": "Rh to 3 Rh; C to 1 Rh (×4); O to 1 Rh"}, "after": {"eV_against_the_top_on_the_structures_mesh": -0.07, "parting_Rh1–C11_Å": 3.19, "bonded": "Rh to 3 Rh; C to 1 Rh (×4); O to 1 Rh"}}, "at_the_top": {"bonds_to_the_slab_Å": {"Rh1–Rh(s)": [2.56, 2.67, 2.68], "C8–Rh(s)": [2.16], "C11–Rh(s)": [2.18], "C20–Rh(s)": [2.17], "C22–Rh(s)": [2.18], "O27–Rh(s)": [2.08]}, "own_bonds_Å": {"Rh1–C2": 2.1, "Rh1–C5": 2.1, "C2–C5": 1.42, "C8–C11": 1.41, "C14–C18": 1.5, "Rh1–O19": 2.08, "C18–O19": 1.26, "C18–C20": 1.46, "C20–C22": 1.5, "C22–C23": 1.52, "Rh1–O27": 2.19, "C22–O27": 1.37}, "bader_charge_e": -0.37, "bader_charges_e": {"Rh1": 0.54, "C2": -0.1, "C5": -0.11, "C8": -0.12, "C11": -0.11, "C14": -0.01, "C18": 0.8, "O19": -1.07, "C20": -0.12, "C22": 0.49, "C23": 0.03, "O27": -1.0}, "work_function_eV": {"the_layer_alone": 4.52, "with_it": 3.88}, "wavenumbers_cm-1": "65i 83 86 98 110 115 126 132 153 159 166 187 192 199 225 235 257 269 282 330 336 384 422 430 441 466 530 556 598 625 660 680 766 772 803 833 863 870 885 910 918 940 974 977 979 1000 1013 1106 1159 1162 1164 1181 1185 1192 1299 1336 1341 1362 1379 1383 1401 1417 1420 1437 1447 1492 2740 2806 2905 2936 2955 2997 2998 3000 3006 3049 3053 3072 3074 3096 3135", "to_the_nearest_spectators_Å": ["H9–C(l) 2.38", "H7–C(l) 2.49", "C23–O(l) 2.84"]}}, "notes": ["Rh(C2H4)2(acac)* is bound differently on the clean face (Rh to 2 Rh; C to 1 Rh (×3); H to 1 Rh; O to 1 Rh (×2)), so the two faces' values are of unlike states.", "In RPBE the reactant lies above the free molecule at this structure, so barriers and rates from that state mean little there."], "doubts": ["The barrier to getting through the layer from the gas has no estimate here, and may be what limits this step."], "run_times": ["a search for a fragment's layers with the learned potential PET-MAD (260 atoms): 11,988 s on 16 vCPUs (AMD EPYC).", "anneals by molecular dynamics, and relaxations with a learned potential, and not DFT (162 atoms): 139 s on one shared H100.", "relaxations with a learned potential, and not DFT (162 atoms): 3 s on one shared H100.", "rev-vdW-DF2 relaxation of a slab in our DFT code, 4 runs (162 atoms): 449 to 1,946 s each on 16 vCPUs (AMD EPYC).", "rev-vdW-DF2 single point on a slab in our DFT code, with a search for lower electronic states, 3 runs (162 to 189 atoms): 105 to 1,079 s each on 16 vCPUs (AMD EPYC, Intel Xeon).", "a search for a fragment's poses with the learned potential PET-MAD (147 atoms): 2,095 s on 16 vCPUs (AMD EPYC).", "a search for a step's saddles with the learned potential PET-MAD, 3 runs (147 to 189 atoms): 4,676 to 13,230 s each on 16 vCPUs (Intel Xeon).", "a search for a fragment's poses among spectators with the learned potential PET-MAD (189 atoms): 3,212 s on 16 vCPUs (Intel Xeon).", "rev-vdW-DF2 search for a saddle and its ends in our DFT code, with the learned potential PET-MAD choosing the steps, 2 runs (189 atoms): 5,149 to 9,489 s each on 16 vCPUs (Intel Xeon).", "r²SCAN+rVV10 single point on a slab in our DFT code, with a search for lower electronic states, 2 runs (162 to 189 atoms): 385 to 677 s each on 16 vCPUs (AMD EPYC, Intel Xeon).", "optB88-vdW single point on a slab in our DFT code, with a search for lower electronic states, 2 runs (162 to 189 atoms): 94 to 247 s each on 16 vCPUs (AMD EPYC, Intel Xeon).", "RPBE single point on a slab in our DFT code, with a search for lower electronic states, 2 runs (162 to 189 atoms): 85 to 89 s each on 16 vCPUs (AMD EPYC).", "rev-vdW-DF2 force constants of an adsorbate by finite differences in our DFT code, 5 runs (189 atoms): 2,359 to 3,467 s each on 16 vCPUs (Intel Xeon)."]}